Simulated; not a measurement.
{"formula": "La14YZr", "space_group": "P4/mmm", "property": "Bader charges", "method": {"name": "r²SCAN, with Bader's analysis of the density", "program": "our DFT code", "known_error": "In our tests on over 100 crystals, our DFT code's and VASP's mean charges of an element differed by 0.01 e in the median, and by about 0.3 e at most, in perchlorates, where our DFT code's match a calculation with all the electrons."}, "notes": ["Sites are numbered by element in the order of the structure's list, and are given only where an element's atoms differ by 0.05 e or more.", "A Bader charge is not an oxidation state: in a salt it's usually smaller, and in an alloy it also counts how the atoms share the space.", "Our own script averages the atoms' charges, and gives any maximum of the density on a bond between two like atoms of a non-metal or metalloid to those atoms.", "Electrons between the atoms, as in an electride, count as an atom's unless the density has a maximum there."], "structure": {"cell": {"a": 7.398, "c": 10.42}, "sites": [["La", "1a", 0, 0, 0], ["La", "1c", 0.5, 0.5, 0], ["La", "2e", 0, 0.5, 0.5], ["La", "2f", 0, 0.5, 0], ["La", "8r", 0.261, 0.261, 0.2573], ["Y", "1b", 0, 0, 0.5], ["Zr", "1d", 0.5, 0.5, 0.5]], "relaxed_in": "r²SCAN", "starting_structure": "a calculated one from the Alexandria database"}, "values": {"mean_charges_e": {"La": 0.05, "Y": 0.23, "Zr": -0.93}, "charges_of_unlike_sites_e": {"La1": 0.04, "La2": 0.02, "La3": 0.02, "La4": 0.03, "La5": 0.07}, "mean_basin_volumes_Å3": {"La": 35.7, "Y": 32.1, "Zr": 38.3}}, "ground_state": {"method": "r²SCAN", "program": "our DFT code", "energy_above_hull_meV_per_atom": 57, "magnetic_order": "none"}, "run_times": {"this_property": ["Our DFT code, r²SCAN single point with Bader charges (16 atoms, 392 k-points): 27 s on 16 vCPUs (AMD EPYC)."]}}